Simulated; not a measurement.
{"formula": "Ca6Fe2Sn7", "space_group": "C2/m", "property": "orbital make-up of the electronic states", "method": {"name": "r²SCAN, with Löwdin's projections of the states", "program": "our DFT code", "known_error": "In our tests on 61 crystals, our DFT code and VASP agreed within 0.05 eV on a centre and 1 point on a share nine times in ten, but another choice of orbitals often changes a share by 10 to 60% of itself, and typically moves a centre by 0.1 eV, or by 0.3 for an early metal's d and 0.7 for a metal's p."}, "notes": ["Our DFT code projects the states on free atoms' orbitals, made orthogonal by Löwdin's method, and our own script averages over energy, so counts and shares are approximate.", "A shell's centre is the mean energy of the middle 80% of its filled states, over all its element's atoms, and its marks are the means around their 10% and 90% points. Its count includes its share of the bonds, so a formally empty shell has one too.", "Energies are from the Fermi level, and states are counted down to −12 eV, or −17 for Sn 5s and Sn 5p. A shell may have gaps between its marks, so its centre is a mean and needn't be a level. Weight in a distant band can pull a mark far out, and the centre too.", "Densities of states are of both spins, and are converged to about 5%, except beside narrow peaks and in dips. Those at the Fermi level are averaged over about 0.1 eV, so beside a steep edge they take in its tail.", "The rest of the states lies in shells that aren't named, such as most elements' outer s, or in no orbital, as between the atoms. Most metals' empty p shells aren't projected on, so their neighbours' counts and shares take in part of that weight.", "The empty d shell of Ca is projected on for the shares, and not for the counts.", "The d shell of Ca is wide enough to take in part of the neighbours' states, so its weight at the Fermi level can be too high.", "These states are calculated without spin–orbit coupling, which would split Sn 5p.", "The remaining notes are on the crystal's structure and ground state.", "r²SCAN puts the magnetic metals Cr, Fe and Co too low in energy beside many of their compounds, so one that has been made can seem unstable, most of all where that element is among its competing phases.", "r²SCAN can give a metal moments that are too large, or that the real one lacks, and can choose the wrong order."], "caution": "The crystal's structure or ground state is in some doubt; see the notes after the results.", "values": {"filled_shells": {"Fe 3d": {"electrons_per_atom": 6.7, "centre_eV": -2.77, "lower_mark_eV": -4.0, "upper_mark_eV": -0.6}, "Sn 5s": {"electrons_per_atom": 1.6, "centre_eV": -7.38, "lower_mark_eV": -9.2, "upper_mark_eV": -3.7}, "Sn 5p": {"electrons_per_atom": 3.5, "centre_eV": -2.22, "lower_mark_eV": -5.2, "upper_mark_eV": -0.7}}, "states_at_the_fermi_level_per_eV_per_atom": 0.31, "mean_states_per_eV_per_atom_in_ranges_from_the_fermi_level": {"−1.5 to 0 eV": 0.61, "−0.3 to 0 eV": 0.36, "0 to 0.3 eV": 0.36, "0 to 1.5 eV": 0.59}, "shares_at_the_fermi_level_percent": {"Fe 3d": 36, "Sn 5p": 32, "Ca 3d": 24, "Sn 5s": 3, "the rest": 6}, "states_at_the_fermi_level_per_eV_per_atom_of_its_element": {"Ca 3d": 0.19, "Fe 3d": 0.82, "Sn 5s": 0.019, "Sn 5p": 0.21}}, "structure": {"cell": {"a": 14.344, "b": 4.702, "c": 12.08, "beta": 93.64}, "sites": [["Ca", "4i", 0.1967, 0, 0.7944], ["Ca", "4i", 0.3648, 0, 0.4977], ["Ca", "4i", 0.4618, 0, 0.7974], ["Fe", "4i", 0.1722, 0, 0.0946], ["Sn", "2a", 0, 0, 0], ["Sn", "4i", 0.0106, 0, 0.6199], ["Sn", "4i", 0.1824, 0, 0.3182], ["Sn", "4i", 0.3449, 0, 0.0219]], "relaxed_in": "r²SCAN", "starting_structure": "a calculated one from the Open Quantum Materials Database"}, "ground_state": {"method": "r²SCAN", "program": "our DFT code", "energy_above_hull_meV_per_atom": 98, "magnetic_order": "antiferromagnetic"}, "notes_on_the_results": {"notes": ["Within 1.5 eV of the Fermi level the density of states, per eV and atom and averaged over about 0.1 eV, is highest (0.85) at −1.40 eV. Within 1.5 eV of the Fermi level it is lowest (0.30) at −0.05 eV.", "The remaining notes are on the crystal's structure and ground state.", "In its magnetic order, a distortion shifts atoms by up to 0.09 Å, which is averaged out in the structure that is given."]}, "run_times": {"this_property": ["Our DFT code, r²SCAN single point with density of states, 2 runs (30 atoms, 60 k-points, 432-point k-mesh for the density of states, spin-polarised): 6.4 to 15 min each on 16 vCPUs.", "Of these, the runs added for the analysis of the shells (methods run: r²SCAN) used 3.9 vCPU-hours.", "Of these, the runs added for the analysis of the Fermi level (methods run: r²SCAN) used 1.7 vCPU-hours.", "A calculation may also rest on runs that weren't added for it."]}}